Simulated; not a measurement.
{"formula": "Ni3CrSe4", "space_group": "P-43m", "property": "band gap", "method": {"name": "HSE06, without phonons or spin–orbit coupling", "program": "dft", "known_error": "In our tests HSE06 left no gap in two magnets that are measured to have one of about 1 eV or more."}, "notes": ["The calculation keeps the crystal's symmetry, so it could miss a gap that needs orbitals or charges to order, or atoms to pair.", "The remaining notes are on the crystal's structure and ground state.", "Without a U, r²SCAN can turn an insulating sulfide or selenide with moments into a metal, as r²SCAN did GaV₄S₈ in our tests, though most such metals had no gap in HSE06 either.", "r²SCAN can give a metal moments that are too large, or that the real one lacks, and can choose the wrong order."], "caution": "Some of these results are doubtful; see the notes after them.", "structure": {"cell": {"a": 5.392}, "sites": [["Ni", "3c", 0, 0.5, 0.5], ["Cr", "1b", 0.5, 0.5, 0.5], ["Se", "4e", 0.2511, 0.2511, 0.2511]], "relaxed_in": "r²SCAN", "starting_structure": "a calculated one from the Open Quantum Materials Database"}, "values": {"band_gap_eV": 0.0}, "ground_state": {"method": "r²SCAN", "program": "dft", "energy_above_hull_meV_per_atom": 89, "band_gap_eV": 0.0, "magnetic_order": "antiferromagnetic"}, "notes_on_the_results": {"notes": ["The moments change markedly in HSE06: one on Cr is 2.43 μB, against 1.54 μB in r²SCAN."]}, "run_times": {"this_property": ["HSE06 single point with band energies, 2 runs (16 atoms, 75 k-points, bands at 9 k-points, spin-polarised): 2.2 to 2.6 min each on 32 vCPUs (AMD EPYC).", "PBEsol+U single point, 2 runs (16 atoms, 8 k-points, spin-polarised): 13 to 14 s each on 4 vCPUs (AMD EPYC).", "PBEsol+U search for the lowest filling of the orbitals (16 atoms, 8 k-points, spin-polarised, light settings): 56 s on 4 vCPUs (AMD EPYC).", "Together these used 2.7 vCPU-hours."]}}